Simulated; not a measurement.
{"material": "amorphous Ti₀.₇Hf₀.₃O₂ on Si", "family": "amorphous insulators on silicon, germanium and other cubic channels", "design": {"channel": "Si", "host": "Ti", "guest": "Hf", "share": 0.3, "nitrogen": 0}, "what": "one periodic stack of amorphous Ti₀.₇Hf₀.₃O₂ and Si(001), with two interfaces", "formula": "Hf11Ti26O90Si88", "method": "A stack is periodic, with two abrupt interfaces on Si(001), and has no native oxide, interlayer, hydrogen or fixed charge. The insulator has just enough extra anions to take the electrons of the faces' cut bonds. The insulator was melted and quenched between the faces by the learned potential PET-MAD, with every mass set to 25 u, under restraints that keep the channel whole, its back bonds free of anions, the anions apart and the film unpolarised. Then r²SCAN relaxed it for up to about eight steps at one k-point, with the channel's inner planes held, and lined up the two sides by the potentials at their atoms. The insulator's edges are medians over 6 cells of the glass alone, which PET-MAD quenched and r²SCAN relaxed. They are from PBE0 with 1/ε∞ of exact exchange, in one snapshot of PET-MAD's zero-point and 300 K vibrations. The channel's edges are HSE06's at r²SCAN's lattice, with the valence edge raised as spin–orbit coupling raises r²SCAN's. The code is our DFT code, but for the channel's lattice and spin–orbit shift and the glass's ε∞, which are VASP's.", "check_against_measurements": {"summary": "This method failed its check, against internal photoemission from one group on 12 channels and photoemission from seven groups on silicon. Between channels, a change in the insulator's conduction edge over the channel's valence edge was 0.68 eV off (root mean square), where 0.5 was allowed and predicting no change gives 0.70. A change of insulator was 0.69 eV off for electrons, against 0.64, and 0.87 for holes, against 0.92. Without silica, both were about twice as far off as predicting no change. Against internal photoemission, the conduction edges of insulators other than silica lay 0.5 eV too low on silicon, on average, and 0.5 eV too high on germanium. Barriers for holes were 0.7 eV too high on average, and Al₂O₃'s and HfO₂'s on silicon 0.9 to 2.3 eV too high. Nine of the alloy channels weren't compared, SiGe among them. The channel's gap, which the barrier for electrons subtracts, is unchecked, as are the density, the permittivity and the bonds.", "properties": {}}, "caveats": ["The potential feels no long-range field, and it sets where the ions near the interface end up, and so the interface's dipole. Melting eight pairs again in r²SCAN moved their mean barriers by up to 0.7 eV, and the standard errors leave that out.", "A stack has a gap if r²SCAN gives it over 0.3 eV at its one k-point. The others are averaged in, and the mean is unsound if they are the majority.", "By our own rule, a cell is partly crystallised if its cations' strongest Bragg peak is over half a perfect crystal's. Glassy ones have 0.15 to 0.4 of it, and some lie between.", "The hybrid's gaps of these glasses can miss those of real films by about 2 eV either way. Silica's is 9.9 eV against a measured 8.9 (Afanas'ev and Stesmans, 2000)."], "against_photoemission": "This very pair wasn't compared. In the check's TiO₂ on Si, the barrier for holes is 1.13 eV above one group's measured value. This design may miss by another amount.", "this_stack": {"electron_barrier_ev": 0.351, "hole_barrier_ev": 3.447, "r2scan_gap_at_one_k_point_ev": 0.429}, "mean_of_all_stacks": {"electron_barrier_ev": 0.299, "hole_barrier_ev": 3.501, "percent_with_a_gap": 60.0}, "partly_crystallised": false, "strongest_bragg_peak_of_the_cations": 0.209, "mean_atom_of_the_channel_faces": {"bonds_to_insulator_anions": 2.0, "bonds_to_insulator_cations": 0.0, "bonds_along_the_face": 0.0, "share_with_under_four_bonds": 0.0}, "largest_force_left_ev_angstrom": 0.069, "quench_ps": 13.8, "structure_from_learned_potential": {"lattice_angstrom": [[10.88, 0.0, 0.0], [0.0, 10.88, 0.0], [0.0, 0.0, 30.081]], "sites_fractional": [["Si", 0.9838, 0.9789, 0.4515], ["Si", 0.2825, 0.2708, 0.4508], ["Si", 0.9724, 0.4733, 0.4513], ["Si", 0.266, 0.7722, 0.4484], ["Si", 0.4766, 0.98, 0.4543], ["Si", 0.7676, 0.2663, 0.4525], ["Si", 0.4803, 0.4809, 0.4513], ["Si", 0.7731, 0.7716, 0.4535], ["Si", 0.126, 0.372, 0.409], ["Si", 0.3825, 0.1259, 0.4062], ["Si", 0.1234, 0.8764, 0.4044], ["Si", 0.3736, 0.6236, 0.4068], ["Si", 0.6249, 0.3737, 0.4075], ["Si", 0.8761, 0.1245, 0.408], ["Si", 0.6243, 0.8747, 0.41], ["Si", 0.872, 0.6233, 0.4077], ["Si", 0.0018, 0.2481, 0.3625], ["Si", 0.2508, 0.0036, 0.3615], ["Si", 0.9985, 0.7471, 0.3616], ["Si", 0.2468, 0.4996, 0.3623], ["Si", 0.5038, 0.2501, 0.3611], ["Si", 0.748, 0.0, 0.3632], ["Si", 0.5018, 0.7494, 0.3628], ["Si", 0.7472, 0.5007, 0.362], ["Si", 0.125, 0.125, 0.3165], ["Si", 0.375, 0.375, 0.3165], ["Si", 0.125, 0.625, 0.3165], ["Si", 0.375, 0.875, 0.3165], ["Si", 0.625, 0.125, 0.3165], ["Si", 0.875, 0.375, 0.3165], ["Si", 0.625, 0.625, 0.3165], ["Si", 0.875, 0.875, 0.3165], ["Si", 0.0, 0.0, 0.2713], ["Si", 0.25, 0.25, 0.2713], ["Si", 0.0, 0.5, 0.2713], ["Si", 0.25, 0.75, 0.2713], ["Si", 0.5, 0.0, 0.2713], ["Si", 0.75, 0.25, 0.2713], ["Si", 0.5, 0.5, 0.2713], ["Si", 0.75, 0.75, 0.2713], ["Si", 0.125, 0.375, 0.226], ["Si", 0.375, 0.125, 0.226], ["Si", 0.125, 0.875, 0.226], ["Si", 0.375, 0.625, 0.226], ["Si", 0.625, 0.375, 0.226], ["Si", 0.875, 0.125, 0.226], ["Si", 0.625, 0.875, 0.226], ["Si", 0.875, 0.625, 0.226], ["Si", 0.0, 0.25, 0.1808], ["Si", 0.25, 0.0, 0.1808], ["Si", 0.0, 0.75, 0.1808], ["Si", 0.25, 0.5, 0.1808], ["Si", 0.5, 0.25, 0.1808], ["Si", 0.75, 0.0, 0.1808], ["Si", 0.5, 0.75, 0.1808], ["Si", 0.75, 0.5, 0.1808], ["Si", 0.125, 0.125, 0.1356], ["Si", 0.375, 0.375, 0.1356], ["Si", 0.125, 0.625, 0.1356], ["Si", 0.375, 0.875, 0.1356], ["Si", 0.625, 0.125, 0.1356], ["Si", 0.875, 0.375, 0.1356], ["Si", 0.625, 0.625, 0.1356], ["Si", 0.875, 0.875, 0.1356], ["Si", 0.9912, 0.0032, 0.09], ["Si", 0.2496, 0.2464, 0.0918], ["Si", 0.0051, 0.495, 0.088], ["Si", 0.2508, 0.7458, 0.0881], ["Si", 0.5016, 0.9926, 0.0918], ["Si", 0.7567, 0.2471, 0.0907], ["Si", 0.5, 0.5012, 0.0921], ["Si", 0.755, 0.7486, 0.0889], ["Si", 0.1308, 0.3627, 0.0425], ["Si", 0.3675, 0.1102, 0.0494], ["Si", 0.1109, 0.8708, 0.0477], ["Si", 0.3791, 0.6143, 0.0422], ["Si", 0.6293, 0.3755, 0.0504], ["Si", 0.8681, 0.1236, 0.0398], ["Si", 0.6256, 0.8744, 0.0444], ["Si", 0.8775, 0.6179, 0.0428], ["Si", 0.0228, 0.2201, 0.9954], ["Si", 0.2199, 0.0071, 0.004], ["Si", 0.9995, 0.7464, 0.9973], ["Si", 0.3001, 0.4411, 0.0008], ["Si", 0.5016, 0.2403, 0.0136], ["Si", 0.6996, 0.0352, 0.9969], ["Si", 0.5305, 0.7213, 0.0006], ["Si", 0.7297, 0.5085, 0.0001], ["Ti", 0.5992, 0.6574, 0.5349], ["O", 0.1171, 0.5916, 0.7856], ["O", 0.1958, 0.5051, 0.8635], ["O", 0.8228, 0.3162, 0.6623], ["O", 0.7557, 0.2805, 0.7459], ["O", 0.7817, 0.1668, 0.5926], ["O", 0.7306, 0.5174, 0.7072], ["O", 0.5856, 0.1325, 0.8033], ["O", 0.3699, 0.9786, 0.6829], ["O", 0.1037, 0.9619, 0.825], ["O", 0.8305, 0.4751, 0.8621], ["O", 0.0477, 0.0216, 0.4982], ["Hf", 0.0787, 0.7841, 0.8074], ["O", 0.8276, 0.2437, 0.874], ["O", 0.7847, 0.7466, 0.6955], ["Ti", 0.8234, 0.8781, 0.9143], ["Ti", 0.5001, 0.417, 0.594], ["Hf", 0.2714, 0.0367, 0.8381], ["O", 0.6122, 0.5574, 0.5863], ["Ti", 0.352, 0.8331, 0.923], ["O", 0.202, 0.7258, 0.4937], ["O", 0.5011, 0.6349, 0.8665], ["O", 0.5661, 0.2954, 0.5658], ["O", 0.2683, 0.7612, 0.817], ["O", 0.2719, 0.4575, 0.7125], ["Hf", 0.5379, 0.0318, 0.6547], ["O", 0.9261, 0.176, 0.7952], ["Hf", 0.5711, 0.5757, 0.7396], ["O", 0.1338, 0.6047, 0.5787], ["O", 0.7627, 0.9448, 0.7718], ["O", 0.7308, 0.7268, 0.5034], ["O", 0.6965, 0.6439, 0.7833], ["Ti", 0.7643, 0.9101, 0.71], ["Hf", 0.9801, 0.1678, 0.7307], ["O", 0.0955, 0.4071, 0.6291], ["O", 0.2913, 0.9657, 0.5513], ["Ti", 0.2579, 0.5273, 0.6065], ["O", 0.9228, 0.9537, 0.6026], ["O", 0.4715, 0.8647, 0.6216], ["O", 0.717, 0.9844, 0.6527], ["Ti", 0.2958, 0.0788, 0.7239], ["O", 0.7781, 0.4357, 0.9564], ["O", 0.267, 0.9255, 0.9622], ["O", 0.6317, 0.6168, 0.9861], ["Ti", 0.1296, 0.4651, 0.7423], ["O", 0.5963, 0.1444, 0.9875], ["O", 0.9123, 0.8087, 0.9595], ["Ti", 0.1512, 0.2433, 0.6324], ["O", 0.3105, 0.6573, 0.6412], ["O", 0.5413, 0.8454, 0.8091], ["O", 0.5612, 0.2061, 0.6781], ["Ti", 0.2137, 0.3293, 0.8417], ["O", 0.7266, 0.9759, 0.9485], ["Hf", 0.7036, 0.628, 0.6422], ["O", 0.3493, 0.2068, 0.8337], ["O", 0.407, 0.3378, 0.9886], ["Ti", 0.3807, 0.8042, 0.7764], ["O", 0.7326, 0.9788, 0.5416], ["Ti", 0.9509, 0.438, 0.6612], ["Ti", 0.1791, 0.0781, 0.5309], ["Ti", 0.6868, 0.3314, 0.6951], ["O", 0.5871, 0.9477, 0.7194], ["O", 0.5388, 0.6826, 0.6855], ["O", 0.4848, 0.7856, 0.9547], ["O", 0.7119, 0.2062, 0.4969], ["Ti", 0.6066, 0.9853, 0.7798], ["O", 0.7286, 0.7802, 0.8744], ["Ti", 0.867, 0.6209, 0.7424], ["O", 0.9942, 0.5612, 0.7052], ["O", 0.9122, 0.987, 0.8855], ["O", 0.0201, 0.5338, 0.4969], ["O", 0.3199, 0.7764, 0.7232], ["Ti", 0.3985, 0.7743, 0.6666], ["O", 0.4433, 0.6367, 0.7838], ["Ti", 0.6654, 0.1401, 0.5507], ["O", 0.3791, 0.3776, 0.4674], ["O", 0.5091, 0.0225, 0.505], ["O", 0.5531, 0.4324, 0.6562], ["O", 0.5194, 0.4004, 0.7399], ["O", 0.8982, 0.4853, 0.7829], ["O", 0.9367, 0.7544, 0.7663], ["O", 0.5461, 0.55, 0.4929], ["O", 0.3763, 0.5184, 0.5662], ["Hf", 0.9798, 0.1394, 0.8574], ["O", 0.3764, 0.4313, 0.8275], ["Hf", 0.005, 0.5253, 0.8412], ["O", 0.1517, 0.1718, 0.5789], ["O", 0.2526, 0.4739, 0.9512], ["Hf", 0.3994, 0.3344, 0.6886], ["O", 0.3659, 0.879, 0.4607], ["O", 0.8709, 0.3699, 0.4656], ["O", 0.3882, 0.2104, 0.7432], ["Ti", 0.1557, 0.5835, 0.9243], ["O", 0.2413, 0.1919, 0.4942], ["O", 0.3533, 0.9825, 0.778], ["Ti", 0.8822, 0.382, 0.9127], ["O", 0.4915, 0.778, 0.5386], ["O", 0.3375, 0.3674, 0.6246], ["Hf", 0.7989, 0.3371, 0.8125], ["Ti", 0.0776, 0.665, 0.5279], ["O", 0.0159, 0.1644, 0.6537], ["O", 0.7292, 0.759, 0.5966], ["Ti", 0.8671, 0.0767, 0.634], ["Ti", 0.6249, 0.7114, 0.8357], ["O", 0.8864, 0.03, 0.7012], ["O", 0.2667, 0.1958, 0.6741], ["O", 0.9611, 0.7739, 0.5401], ["O", 0.0309, 0.3394, 0.8542], ["O", 0.2795, 0.6942, 0.9], ["O", 0.8597, 0.5441, 0.6298], ["O", 0.3728, 0.9434, 0.8793], ["O", 0.127, 0.1139, 0.9856], ["O", 0.8774, 0.8772, 0.4627], ["O", 0.1127, 0.6756, 0.9728], ["O", 0.5301, 0.0681, 0.5887], ["Ti", 0.3527, 0.5931, 0.8414], ["Ti", 0.8279, 0.8582, 0.563], ["O", 0.0288, 0.3397, 0.7144], ["O", 0.1699, 0.344, 0.7857], ["O", 0.6292, 0.3795, 0.82], ["O", 0.019, 0.7053, 0.8598], ["O", 0.1605, 0.1631, 0.8697], ["Ti", 0.4529, 0.9345, 0.5577], ["Hf", 0.4855, 0.2896, 0.7976], ["O", 0.9728, 0.2655, 0.9477], ["O", 0.0052, 0.5094, 0.9154], ["O", 0.1353, 0.0799, 0.7398]]}, "structure_after_r2scan": {"lattice_angstrom": [[10.88, 0.0, 0.0], [0.0, 10.88, 0.0], [0.0, 0.0, 30.081]], "sites_fractional": [["Si", 0.9864, 0.9789, 0.4519], ["Si", 0.2845, 0.2759, 0.4504], ["Si", 0.9724, 0.4754, 0.4498], ["Si", 0.2657, 0.7757, 0.4479], ["Si", 0.4761, 0.9822, 0.4531], ["Si", 0.771, 0.2667, 0.4519], ["Si", 0.4819, 0.4836, 0.4474], ["Si", 0.7741, 0.7755, 0.456], ["Si", 0.1265, 0.3739, 0.4088], ["Si", 0.3812, 0.1285, 0.4062], ["Si", 0.1232, 0.8776, 0.4042], ["Si", 0.3721, 0.6269, 0.4059], ["Si", 0.6268, 0.372, 0.4068], ["Si", 0.8784, 0.1243, 0.4084], ["Si", 0.6264, 0.8763, 0.4108], ["Si", 0.8701, 0.6264, 0.4086], ["Si", 0.0027, 0.2486, 0.3623], ["Si", 0.2511, 0.0042, 0.3612], ["Si", 0.9981, 0.7475, 0.3616], ["Si", 0.2472, 0.5003, 0.3617], ["Si", 0.504, 0.2502, 0.3605], ["Si", 0.7496, 0.0006, 0.3631], ["Si", 0.5031, 0.7514, 0.3626], ["Si", 0.7482, 0.5015, 0.3619], ["Si", 0.125, 0.125, 0.3165], ["Si", 0.375, 0.375, 0.3165], ["Si", 0.125, 0.625, 0.3165], ["Si", 0.375, 0.875, 0.3165], ["Si", 0.625, 0.125, 0.3165], ["Si", 0.875, 0.375, 0.3165], ["Si", 0.625, 0.625, 0.3165], ["Si", 0.875, 0.875, 0.3165], ["Si", 0.0, 0.0, 0.2713], ["Si", 0.25, 0.25, 0.2713], ["Si", 0.0, 0.5, 0.2713], ["Si", 0.25, 0.75, 0.2713], ["Si", 0.5, 0.0, 0.2713], ["Si", 0.75, 0.25, 0.2713], ["Si", 0.5, 0.5, 0.2713], ["Si", 0.75, 0.75, 0.2713], ["Si", 0.125, 0.375, 0.226], ["Si", 0.375, 0.125, 0.226], ["Si", 0.125, 0.875, 0.226], ["Si", 0.375, 0.625, 0.226], ["Si", 0.625, 0.375, 0.226], ["Si", 0.875, 0.125, 0.226], ["Si", 0.625, 0.875, 0.226], ["Si", 0.875, 0.625, 0.226], ["Si", 0.0, 0.25, 0.1808], ["Si", 0.25, 0.0, 0.1808], ["Si", 0.0, 0.75, 0.1808], ["Si", 0.25, 0.5, 0.1808], ["Si", 0.5, 0.25, 0.1808], ["Si", 0.75, 0.0, 0.1808], ["Si", 0.5, 0.75, 0.1808], ["Si", 0.75, 0.5, 0.1808], ["Si", 0.125, 0.125, 0.1356], ["Si", 0.375, 0.375, 0.1356], ["Si", 0.125, 0.625, 0.1356], ["Si", 0.375, 0.875, 0.1356], ["Si", 0.625, 0.125, 0.1356], ["Si", 0.875, 0.375, 0.1356], ["Si", 0.625, 0.625, 0.1356], ["Si", 0.875, 0.875, 0.1356], ["Si", 0.9899, 0.0064, 0.0901], ["Si", 0.2469, 0.2483, 0.0912], ["Si", 0.005, 0.4963, 0.0878], ["Si", 0.2508, 0.7467, 0.0884], ["Si", 0.4991, 0.9951, 0.0918], ["Si", 0.7554, 0.2499, 0.0906], ["Si", 0.4985, 0.5033, 0.0918], ["Si", 0.7543, 0.7511, 0.0895], ["Si", 0.1296, 0.3659, 0.0404], ["Si", 0.3677, 0.1151, 0.049], ["Si", 0.1141, 0.8768, 0.0487], ["Si", 0.3785, 0.6178, 0.0411], ["Si", 0.6288, 0.3792, 0.0502], ["Si", 0.8689, 0.13, 0.039], ["Si", 0.626, 0.8787, 0.0452], ["Si", 0.879, 0.6235, 0.0432], ["Si", 0.0219, 0.2243, 0.9921], ["Si", 0.2191, 0.0144, 0.0043], ["Si", 0.0054, 0.752, 0.9992], ["Si", 0.3019, 0.4432, 1.0], ["Si", 0.5023, 0.2443, 0.013], ["Si", 0.7004, 0.0407, 0.9985], ["Si", 0.5323, 0.7273, 0.0012], ["Si", 0.7294, 0.5164, 0.0019], ["Ti", 0.5895, 0.6568, 0.533], ["O", 0.1183, 0.6127, 0.7861], ["O", 0.1994, 0.5287, 0.8634], ["O", 0.8271, 0.3322, 0.6615], ["O", 0.7764, 0.2867, 0.7444], ["O", 0.7955, 0.1695, 0.5936], ["O", 0.7456, 0.5297, 0.7127], ["O", 0.6009, 0.1758, 0.8034], ["O", 0.3738, 0.0182, 0.6852], ["O", 0.1183, 0.979, 0.8266], ["O", 0.8322, 0.4953, 0.8625], ["O", 0.0546, 0.0237, 0.498], ["Hf", 0.0878, 0.8058, 0.8081], ["O", 0.8217, 0.2706, 0.8734], ["O", 0.7917, 0.7586, 0.6999], ["Ti", 0.8378, 0.8949, 0.9163], ["Ti", 0.54, 0.433, 0.5925], ["Hf", 0.2776, 0.0615, 0.841], ["O", 0.6526, 0.5677, 0.5809], ["Ti", 0.3604, 0.8487, 0.9239], ["O", 0.1989, 0.7323, 0.4937], ["O", 0.5081, 0.6662, 0.8697], ["O", 0.5878, 0.303, 0.5659], ["O", 0.2779, 0.7758, 0.8173], ["O", 0.2706, 0.4757, 0.7123], ["Hf", 0.5414, 0.0492, 0.6569], ["O", 0.9353, 0.1992, 0.8005], ["Hf", 0.5962, 0.5799, 0.7514], ["O", 0.161, 0.5882, 0.5735], ["O", 0.769, 0.9719, 0.7764], ["O", 0.7278, 0.7355, 0.5066], ["O", 0.7175, 0.6775, 0.7889], ["Ti", 0.7698, 0.9242, 0.7144], ["Hf", 0.97, 0.187, 0.7346], ["O", 0.0864, 0.4048, 0.6296], ["O", 0.2982, 0.9787, 0.5528], ["Ti", 0.303, 0.5518, 0.5989], ["O", 0.9257, 0.953, 0.6037], ["O", 0.4861, 0.8758, 0.6304], ["O", 0.7211, 0.9977, 0.6577], ["Ti", 0.294, 0.1061, 0.7264], ["O", 0.782, 0.4449, 0.958], ["O", 0.2683, 0.9325, 0.9624], ["O", 0.6324, 0.6227, 0.9854], ["Ti", 0.1304, 0.4835, 0.7441], ["O", 0.5965, 0.148, 0.9867], ["O", 0.9265, 0.8154, 0.959], ["Ti", 0.1373, 0.2455, 0.633], ["O", 0.3295, 0.6692, 0.6404], ["O", 0.5497, 0.8793, 0.8118], ["O", 0.5633, 0.2307, 0.6767], ["Ti", 0.2194, 0.3527, 0.8447], ["O", 0.734, 0.9833, 0.95], ["Hf", 0.7098, 0.6315, 0.646], ["O", 0.3565, 0.232, 0.8341], ["O", 0.4082, 0.3401, 0.9866], ["Ti", 0.393, 0.8307, 0.7787], ["O", 0.7317, 0.9791, 0.5445], ["Ti", 0.9562, 0.4512, 0.6637], ["Ti", 0.182, 0.0857, 0.531], ["Ti", 0.694, 0.3462, 0.6948], ["O", 0.5922, 0.9726, 0.7241], ["O", 0.5514, 0.6819, 0.6932], ["O", 0.4913, 0.7988, 0.9557], ["O", 0.7216, 0.2043, 0.4973], ["Ti", 0.6164, 0.0185, 0.7829], ["O", 0.7394, 0.8067, 0.8755], ["Ti", 0.8825, 0.6469, 0.7429], ["O", 0.0055, 0.5801, 0.7069], ["O", 0.9243, 0.0099, 0.8891], ["O", 0.0226, 0.5361, 0.4955], ["O", 0.3366, 0.8019, 0.725], ["Ti", 0.4204, 0.7749, 0.6713], ["O", 0.4621, 0.6652, 0.7875], ["Ti", 0.679, 0.142, 0.5517], ["O", 0.3812, 0.3834, 0.4668], ["O", 0.5107, 0.0281, 0.5038], ["O", 0.5979, 0.459, 0.6513], ["O", 0.5222, 0.4168, 0.7342], ["O", 0.9072, 0.5018, 0.7842], ["O", 0.9508, 0.7846, 0.7643], ["O", 0.5552, 0.557, 0.4866], ["O", 0.4309, 0.5538, 0.5617], ["Hf", 0.9819, 0.1705, 0.865], ["O", 0.3884, 0.4572, 0.83], ["Hf", 0.0076, 0.5479, 0.8426], ["O", 0.1415, 0.1753, 0.5792], ["O", 0.2549, 0.4766, 0.9496], ["Hf", 0.3963, 0.3572, 0.6874], ["O", 0.3668, 0.8806, 0.4615], ["O", 0.8721, 0.3721, 0.4653], ["O", 0.3845, 0.2407, 0.7445], ["Ti", 0.1631, 0.5957, 0.9265], ["O", 0.2461, 0.2008, 0.4955], ["O", 0.3548, 0.008, 0.7798], ["Ti", 0.8847, 0.404, 0.9133], ["O", 0.4963, 0.7911, 0.5425], ["O", 0.3709, 0.4032, 0.6216], ["Hf", 0.8016, 0.3587, 0.8117], ["Ti", 0.0808, 0.6617, 0.528], ["O", 0.0102, 0.1682, 0.6578], ["O", 0.7348, 0.7761, 0.6053], ["Ti", 0.8712, 0.0745, 0.6354], ["Ti", 0.6332, 0.743, 0.8379], ["O", 0.8945, 0.0336, 0.7054], ["O", 0.2662, 0.2265, 0.6727], ["O", 0.9621, 0.762, 0.5459], ["O", 0.0353, 0.3639, 0.8578], ["O", 0.2852, 0.7089, 0.9017], ["O", 0.8719, 0.5643, 0.6336], ["O", 0.3786, 0.9615, 0.8802], ["O", 0.1253, 0.1167, 0.983], ["O", 0.8818, 0.8775, 0.4664], ["O", 0.1218, 0.6796, 0.9764], ["O", 0.5375, 0.0778, 0.5903], ["Ti", 0.3627, 0.6199, 0.8444], ["Ti", 0.8267, 0.8531, 0.5654], ["O", 0.0297, 0.3555, 0.7172], ["O", 0.176, 0.3678, 0.7889], ["O", 0.6359, 0.4353, 0.8042], ["O", 0.0186, 0.7288, 0.859], ["O", 0.167, 0.1885, 0.8714], ["Ti", 0.4614, 0.9497, 0.5565], ["Hf", 0.4854, 0.318, 0.7957], ["O", 0.976, 0.2662, 0.942], ["O", 0.0065, 0.5312, 0.9169], ["O", 0.1332, 0.1068, 0.741]]}, "definitions": "The barrier for holes is the channel's valence edge less the insulator's, and that for electrons is the insulator's conduction edge less the channel's. By our own rule, the glass's valence edge passes over one filled level for every 20 anions, which in oxides usually puts it 0.2 to 0.7 eV under the highest, and with nitrogen can put it further. Its conduction edge passes over up to as many empty levels that are spread over fewer than ten atoms.", "run_times": ["r²SCAN and HSE06 on the channel's crystal in our DFT code (8 atoms): 26 s on 16 vCPUs (Intel Xeon).", "melt, quench and vibrations of the glass with PET-MAD, 6 runs (102 atoms): 1,561 to 2,541 s each on 4 vCPUs (AMD EPYC).", "r²SCAN relaxation of the glass in our DFT code, 6 runs (102 atoms): 176 to 588 s each on 16 vCPUs (AMD EPYC).", "levels of the glass in our DFT code, once with HSE06 and twice with dielectric-dependent PBE0, 6 runs (102 atoms): 340 to 670 s each on 16 vCPUs (AMD EPYC).", "melt and quench of the insulator on the channel with PET-MAD, 10 runs (215 atoms): 969 to 2,404 s each on 16 vCPUs (AMD EPYC).", "r²SCAN relaxation of the stack in our DFT code, 10 runs (215 atoms): 167 to 380 s each on 16 vCPUs (AMD EPYC, Intel Xeon)."]}